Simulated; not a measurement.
{"formula": "NaMnBi", "space_group": "P4/nmm", "property": "refractive index and optical absorption", "method": {"name": "r²SCAN+rVV10 by independent particles, moved to HSE06's gap, without excitons, local fields, phonons or spin–orbit coupling", "program": "dft", "known_error": "We have no test on magnets, and in our tests on 54 other crystals with direct gaps over 1.2 eV, it missed the refractive index measured below the gap by 3% on average."}, "notes": ["Spin–orbit coupling, which is left out, may change the gap and this spectrum.", "The onsets share the error of HSE06's gap. In our tests on 44 magnetic insulators of 3d metals, HSE06 missed the measured gap, mostly an edge of absorption, by 0.7 eV on average, and was usually too wide.", "The remaining notes are on the crystal's structure and ground state.", "The ground state's two gaps alone don't show whether spin–orbit coupling has inverted the bands.", "Without spin–orbit coupling, the gap in r²SCAN+rVV10 of a compound of Pb, Bi or Po can be far wider than the real one, as it is in PbTe and Bi₂Te₃.", "With spin–orbit coupling a gap in r²SCAN+rVV10 is usually too narrow, unless the bands are inverted, so it needn't be nearer the real one than the gap without.", "r²SCAN+rVV10 can choose the wrong magnetic order, or give one to a crystal that really has none."], "caution": "Some of these results are doubtful; see the notes after them.", "values": {"refractive_index_at_long_wavelengths": 3.34, "electronic_permittivity": 11.2, "refractive_index_at_589_nm": 4.11, "refractive_index_at_589_nm_by_polarisation": {"across c": 4.21, "along c": 3.92}, "birefringence_at_long_wavelengths": 0.204, "birefringence_at_589_nm": 0.295, "abbe_number": null, "onset_of_direct_absorption_at_1_per_μm_eV": 1.16, "onset_above_band_gap_eV": 0.05, "onset_of_direct_absorption_at_10_per_μm_eV": 1.64, "direct_absorption_at_589_nm_per_μm": 18, "efficiency_of_an_ideal_solar_cell_0.5_μm_thick_by_direct_absorption_percent": 31.3}, "structure": {"origin_choice": 2, "cell": {"a": 4.504, "c": 7.603}, "sites": [["Na", "2c", 0.25, 0.25, 0.3432], ["Mn", "2a", 0.75, 0.25, 0], ["Bi", "2c", 0.25, 0.25, 0.7712]], "relaxed_in": "r²SCAN+rVV10", "starting_structure": "a calculated one from the Materials Project"}, "ground_state": {"method": "r²SCAN+rVV10", "program": "dft", "energy_above_hull_meV_per_atom": 0, "magnetic_order": "antiferromagnetic"}, "notes_on_the_results": {"notes": ["Every transition is moved up by 0.23 eV, which makes the least direct gap 1.11 eV, as in HSE06. That is also its band gap.", "The transition across r²SCAN+rVV10's least direct gap, at Γ, is allowed: its Kane energy 2|p|²/m is 4.07 eV, as a mean over polarisations (6.1 across c and 0.00 along c). That is summed over the 2 transitions within about 0.03 eV of the lowest.", "Some polarisation reaches 1 per μm at 1.14 eV, and at 1.35 eV all of them do, a spread of 0.22 eV. By axis, it is first reached at 1.14 eV across c and 1.35 eV along c.", "Up to 8 eV, the mean ε₂, smoothed by 0.1 eV, has peaks of 16 at 3.0 eV and 11 at 4.9 eV.", "Light of 589 nm lies above the direct gap, so the index there is the real part of a complex one, which we haven't tested and which can change fast with the wavelength. The mean index rises by 0.0123 from 656 to 486 nm, for an Abbe number of 254.3, which doesn't count, since the crystal absorbs at or near those wavelengths.", "Sunlight (AM1.5G) offers 44.1 mA/cm² above the band gap of 1.11 eV, of which a film 500 nm thick on a mirror, with no reflection at its front, absorbs 41.7. With only the radiative loss of a perfect absorber with that gap, a film's efficiency would be 31.3%.", "In a magnet one shift for all transitions is crude, and those within an ion's own shell, which colour many such crystals, are missing. With Bi, spin–orbit coupling could lower the edge by anything from almost nothing to about 1.2 eV, and no value from this spectrum is corrected for that. If p, d or f levels of Bi form a band edge, spin–orbit coupling mixes them, which can shrink the spread between polarisations."]}, "run_times": {"this_property": ["HSE06 single point with band energies (6 atoms, 75 k-points, bands at 5 k-points, spin-polarised): 23 s on 16 vCPUs (AMD EPYC).", "HSE06 single point (6 atoms, 75 k-points, spin-polarised): 17 s on 16 vCPUs (AMD EPYC).", "r²SCAN+rVV10 single point with independent-particle optics (6 atoms, 256 k-points, 78 bands, k·p interpolation between the k-points, spin-polarised): 53 s on 4 vCPUs (AMD EPYC).", "r²SCAN+rVV10 single point with independent-particle optics (6 atoms, 256 k-points, 1 k-point for the optics, 20 empty bands, spin-polarised): 30 s on 4 vCPUs (AMD EPYC).", "Together these used 16 vCPU-minutes."]}}